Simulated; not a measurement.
{"formula": "TaPd6Au", "space_group": "P4/mmm", "property": "plasma frequency and Fermi velocity", "method": {"name": "r²SCAN", "program": "The DFT code and BoltzTraP2 26.3.1", "known_error": "In our tests on 28 metals, its plasma frequencies missed the measured ones by 13% in the median and were mostly too high, most of all in the magnets Fe and FeSn, at 1.7 and 2.6 times the measured."}, "notes": ["BoltzTraP2 interpolated the bands from 1014 irreducible k-points. The sums over the Fermi surface are at 300 K, without spin–orbit coupling. The plasma frequency is Drude's, unscreened. All electrons are taken to have one mean free path λ, which isn't calculated. Correlations that make electrons heavier are left out."], "structure": {"cell": {"a": 3.94, "c": 7.938}, "sites": [["Ta", "1a", 0, 0, 0], ["Pd", "1c", 0.5, 0.5, 0], ["Pd", "1d", 0.5, 0.5, 0.5], ["Pd", "4i", 0, 0.5, 0.2381], ["Au", "1b", 0, 0, 0.5]], "relaxed_in": "r²SCAN", "starting_structure": "a calculated one from the Alexandria database"}, "values": {"plasma_frequency_eV": 4.56, "rms_fermi_velocity_1e5_m_per_s": 5.33, "resistivity_times_mean_free_path_1e-16_ohm_m2": 14.2, "lowest_plasma_frequency_eV": 3.56, "highest_plasma_frequency_eV": 4.99, "resistivity_times_mean_free_path_along_best_axis_1e-16_ohm_m2": 12.3, "resistivity_times_mean_free_path_along_worst_axis_1e-16_ohm_m2": 20.8}, "ground_state": {"method": "r²SCAN", "program": "dft", "energy_above_hull_meV_per_atom": 0, "magnetic_order": "none"}, "notes_on_the_results": {"notes": ["The plasma frequency is 4.99 eV in the ab plane and 3.56 along c, with a root mean square of 4.56. On their own k-mesh, these sums have 0.43 states per eV and atom at the Fermi level.", "The resistivity times λ is 12.3 × 10⁻¹⁶ Ω m² in the ab plane and 20.8 along c, with a harmonic mean of 14.2."]}, "run_times": {"this_property": ["r²SCAN single point with band energies, 2 runs (8 atoms, 384 k-points): 17 s (bands at 72 k-points) and 25 s (bands at 168 k-points) on 4 vCPUs (AMD EPYC).", "r²SCAN single point with band energies, 5 runs (8 atoms, 384 k-points): from 9 s (bands at 400 k-points) to 17 s (bands at 1,014 k-points) on 16 vCPUs (AMD EPYC), summing to 69 s.", "BoltzTraP2, band interpolation and Boltzmann transport, 4 runs (8 atoms, 7 bands): from 6 s (72 irreducible k-points) to 12 s (1,014 irreducible k-points) on 4 vCPUs (AMD EPYC), summing to 33 s.", "Together these used 23 vCPU-minutes."]}}